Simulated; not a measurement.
{"formula": "SrCaPd10", "space_group": "Pmmm", "property": "relaxed structure and formation energy", "method": {"name": "r²SCAN", "program": "dft", "known_error": "On alloys and other crystals with few anions or none in our tests, it missed measured formation enthalpies by 0.05 eV per atom and volumes by 1.5% on average. Its competing phases and elements may have used any of our builds. Put on one zero, their energies agreed within 0.13 meV per atom in nine of ten, but about one magnetic run in fifty ended in another state."}, "notes": ["A learned potential took the relaxation's first steps, and DFT finished it. No distortion of lower symmetry was looked for, except any that an order of spins or orbitals brings, so the crystal may be unstable against one.", "The hull is built from a list of measured and predicted phases of these elements, in the same method. Most of those were relaxed by a learned potential and then loosely by DFT, which in a few left the potential's cell as it was.", "In our tests the cohesive energies of 22 transition metals missed by 0.4 eV per atom on average, and a compound carries its elements' errors in proportion.", "The states at the Fermi level are averaged over about 0.1 eV.", "A label such as Pd1 counts that element's sites, in the structure's order.", "The formation energy is relative to fcc Sr (ferromagnetic in r²SCAN, unlike the real metal; the moments lower that metal by about 8 meV per Sr atom), fcc Ca and fcc Pd (ferromagnetic in r²SCAN, unlike the real metal; the moments lower that metal by about 10 meV per Pd atom).", "Our list of phases has no other structure of this formula, so none was compared."], "structure": {"cell": {"a": 4.41, "b": 5.349, "c": 9.274}, "sites": [["Sr", "1a", 0, 0, 0], ["Ca", "1g", 0, 0.5, 0.5], ["Pd", "1d", 0.5, 0, 0.5], ["Pd", "1f", 0.5, 0.5, 0], ["Pd", "2q", 0, 0, 0.3379], ["Pd", "2r", 0, 0.5, 0.1726], ["Pd", "4v", 0.5, 0.2507, 0.2524]], "relaxed_in": "r²SCAN", "before_relaxation": {"source": "a calculated one from the Alexandria database", "space_group": "Pmmm", "cell": {"a": 4.463, "b": 5.393, "c": 9.357}, "sites": [["Sr", "1a", 0, 0, 0], ["Ca", "1g", 0, 0.5, 0.5], ["Pd", "1d", 0.5, 0, 0.5], ["Pd", "1f", 0.5, 0.5, 0], ["Pd", "2q", 0, 0, 0.3382], ["Pd", "2r", 0, 0.5, 0.1722], ["Pd", "4v", 0.5, 0.2506, 0.2523]]}}, "values": {"formation_energy_eV_per_atom": -0.376, "energy_above_hull_meV_per_atom": 7, "cohesive_energy_eV_per_atom": 4.12, "band_gap_eV": 0.0, "states_at_fermi_level_per_eV_per_atom": 0.88, "unenhanced_sommerfeld_coefficient_mJ_per_K2_per_mol_of_atoms": 2.07, "density_g_per_cm3": 9.05, "volume_Å3_per_atom": 18.23, "magnetic_order": "none", "dimensions_of_bonding": 3, "is_polar": false, "nearest_neighbours_Å": {"Pd–Pd": 2.66, "Ca–Pd": 3.04, "Sr–Pd": 3.12}, "neighbours": {"Sr": "18 Pd at 3.12 to 3.48 Å", "Ca": "18 Pd (6 at 3.04 to 3.07 and 12 at 3.45 to 3.47 Å)", "Pd1": "8 Pd (4 at 2.66 and 4 at 2.67 Å) and 4 Ca at 3.47 Å [distorted icosahedron]", "Pd2": "8 Pd (4 at 2.69 and 4 at 2.72 Å) and 4 Sr at 3.47 Å [icosahedron]", "Pd3": "9 Pd at 2.67 to 3.08 Å, 2 Ca at 3.07 Å and 1 Sr at 3.13 Å", "Pd4": "9 Pd (6 at 2.68 to 2.72 and 3 at 3.08 to 3.20 Å), 1 Ca at 3.04 Å and 2 Sr at 3.12 Å", "Pd5": "8 Pd at 2.66 to 2.70 Å, 2 Ca at 3.45 Å and 2 Sr at 3.48 Å [distorted icosahedron]"}, "lowest_mixture_of_other_formulas": [{"formula": "SrCa2Pd9", "space_group": "R-3m", "share_of_atoms": 0.5, "formation_energy_eV_per_atom": -0.575, "structure_is_from": "OQMD"}, {"formula": "SrPd5", "space_group": "P6/mmm", "share_of_atoms": 0.25, "formation_energy_eV_per_atom": -0.382, "structure_is_from": "the Materials Project"}, {"formula": "Pd", "share_of_atoms": 0.25}], "energy_above_that_mixture_meV_per_atom": 7}, "notes_on_the_results": {"notes": ["The relaxed crystal is itself among the listed phases, one from Alexandria.", "No lower state came from starting with parallel or opposed spins."]}, "run_times": {"relaxation_and_ground_state": ["The learned potential PET-MAD, first guess at the structure, which DFT may not use (12 atoms): 10 s on 4 vCPUs (AMD EPYC).", "r²SCAN single point, 14 runs (12 atoms): from 10 s (144 k-points, light settings) to 24 s (392 k-points) on 4 vCPUs (AMD EPYC), summing to 4.4 min.", "r²SCAN single point (12 atoms, 144 k-points, spin-polarised, light settings): 11 s on 16 vCPUs (Intel Xeon).", "r²SCAN relaxation, 2 runs (12 atoms): 9 s (180 k-points, 4 steps) and 16 s (392 k-points, 5 steps) on 16 vCPUs (AMD EPYC).", "r²SCAN single point with band energies (12 atoms, 210 k-points, bands at 195 k-points): 21 s on 16 vCPUs (AMD EPYC).", "Together these used 33 vCPU-minutes."]}}